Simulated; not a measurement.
{"step": "OSiO* → SiO* + O*", "face": "Mo(110)", "about": "Part of a survey of atoms and small clusters of C, B, Si and P, some with N or O, which a precursor or co-reactant might leave in the thermal atomic layer deposition of Mo on itself. The slab was cut from the crystal at rev-vdW-DF2's lattice (a = 3.149 Å), and is 6.7 Å thick, with its lowest 50% of atoms held. In rev-vdW-DF2's tests of this slab with Cl, CO and an adatom, a finer k-mesh than the energies' moved an energy of adsorption by up to 0.03 eV (1.5%), a wider cell (where the site was the same) by 0.02 eV (0.8%), and more held layers by 0.02 eV (0.9%), where the percentages are of those energies' mean size. ", "method": "Plane-wave PAW DFT in our DFT code. rev-vdW-DF2 made the structures and vibrations, from starts that learned potentials proposed, and r²SCAN+rVV10, optB88-vdW and RPBE are single points on those structures. optB88-vdW is close kin to rev-vdW-DF2, so their agreement shows little, and RPBE has no dispersion, so it binds large fragments too weakly. A star marks what is adsorbed. Each fragment is alone in its cell on a clean face, where a film that grows is crowded and rough. Energies are electronic, with no zero-point energy unless they say so. The slab is Mo64, with its lowest 32 atoms held, in a cell of 1.12 nm² by 22.5 Å, with a dipole correction. Its k-mesh is 2×2 shifted for structures and 3×3 for energies, which are extrapolated from a Gaussian smearing of 0.2 eV. Each energy had a search for lower electronic states. rev-vdW-DF2's also tested for a magnet, and the other methods have spin only where it found one. Wavenumbers are with the slab held still, so by the reduced mass the stretch of a bond to one of its atoms is too low, by up to about half where that atom is much the lighter. Reactants and products are each at their lowest found, and apart, from runs that aren't among those timed here. Atoms count as bonded within 1.22 times the sum of their covalent radii plus 0.1 Å, and hollows of different stacking aren't told apart.", "search": "The learned potential PET-MAD began 18 scans and 40 guesses with the bonds half made, and refined the lowest, which it also tried at 24 other places. Another learned potential climbed from 32 copies of the lowest tops. DFT tried 2 of the lowest paths, and a lower one may exist. Moves between sites and conformers are taken to be faster than the step. One calculator jumped between all these structures, which is the likely cause of any warning on its trajectory's energy.", "known_errors": ["Against 15 barriers of small molecules on Ru, Rh, Ir and NiAl, derived from measurements (three are those of functionals that match molecular beams, one of them RPBE), the mean absolute error was 0.41 eV (46% of the mean size) in rev-vdW-DF2, 0.50 (55%) in r²SCAN+rVV10, 0.35 (39%) in optB88-vdW and 0.16 (18%) in RPBE. On average rev-vdW-DF2 put the 7 from the gas 0.56 eV (77%) too low, the 5 splittings on the surface 0.29 eV (31%) too low and the 3 recombinations 0.28 eV (22%) too high. In rev-vdW-DF2, 29 differences between them of over 0.2 eV (0.87 on average) were 58% off, and 86% had the right sign. So rev-vdW-DF2 missed our pass mark (0.2 eV and 25%, with differences under 50% off and 85% right in sign). RPBE met it. Trends between faces are barely tested. No measured case had a halogen, a precursor or a large ligand, or was on Mo or a silicide.", "No measured case had B, Si, P, a bare cluster or a C–C scission, and the error in an energy of formation grows with each atom.", "A random 162 steps were searched again on PET-MAD alone, about three times as hard and from another seed. In rev-vdW-DF2 its top was over 0.1 eV lower (about 14% of a typical barrier) in 24, and that much higher in 11. Only 10 of the lower ones were converged saddles that lead to the products, and those were at most 0.5 eV lower.", "As a test of the program alone, VASP made r²SCAN+rVV10 single points on the same structures for 1099 steps of smaller fragments without spin. Its barriers differed from our DFT code's by a mean 0.004 eV (0.6% of their mean size), and by at most 0.03."], "outcome": "The top is a saddle that was converged on DFT's forces, with a negative curvature along its mode. DFT relaxations from its two sides gave the structures before and after it. Those could stop at 0.05 eV/Å, so either may be a shelf and no true minimum.", "top_above_the_reactants_eV": {"rev-vdW-DF2": 0.18, "r²SCAN+rVV10": 0.2, "optB88-vdW": 0.21, "RPBE": 0.1, "range": "0.11 eV, 64% of their mean size (0.03 eV without RPBE)"}, "reaction_energy_eV": {"rev-vdW-DF2": -0.56, "r²SCAN+rVV10": -0.64, "optB88-vdW": -0.51, "RPBE": -0.72, "range": "0.21 eV, 35% of their mean size (0.13 eV without RPBE)", "signs": "agree"}, "rates": {"about": "By transition-state theory, at kT/h over the highest in free energy of the top and the two sides, with no tunnelling, diffusion or count of equivalent paths. Where two fragments meet, a constant is per site, and is to be multiplied by both coverages. The adsorbate's atoms vibrate harmonically on a rigid slab, with imaginary modes and those under 50 cm⁻¹ raised to that, which understates the entropy of what is loosely bound.", "°C": [200, 300, 400], "forward": {"rev-vdW-DF2_zero_point_change_to_the_top_eV": -0.02, "rev-vdW-DF2_prefactor_over_the_top_at_300_°C_per_s": "5.3e+12", "log10_rate_constant_per_s": {"rev-vdW-DF2": [10.9, 11.3, 11.5], "r²SCAN+rVV10": [10.7, 11.1, 11.4], "optB88-vdW": [10.7, 11.1, 11.3], "RPBE": [11.8, 12.0, 12.1], "range": [1.1, 0.9, 0.8], "range_without_RPBE": [0.2, 0.2, 0.2]}}, "backward": {"rev-vdW-DF2_zero_point_change_to_the_top_eV": -0.02, "rev-vdW-DF2_prefactor_over_the_top_at_300_°C_per_s": "4.9e+12", "log10_rate_constant_per_s": {"rev-vdW-DF2": [4.9, 6.3, 7.3], "r²SCAN+rVV10": [3.8, 5.4, 6.5], "optB88-vdW": [5.2, 6.5, 7.5], "RPBE": [4.1, 5.6, 6.7], "range": [1.4, 1.1, 1.0], "range_without_RPBE": [1.4, 1.1, 1.0]}}}, "in_rev-vdW-DF2": {"apart": {"OSiO*": "O to 3 Mo (×2); Si to 3 Mo", "O*": "O to 3 Mo", "SiO*": "O to 2 Mo; Si to 4 Mo"}, "along_the_path": {"before": {"eV_against_the_top_on_the_structures_mesh": -0.06, "parting_Si2–O3_Å": 1.85, "bonded": "O to 2 Mo; Si to 3 Mo; O to 3 Mo"}, "top": {"eV_against_the_top_on_the_structures_mesh": 0.0, "parting_Si2–O3_Å": 2.14, "bonded": "O to 2 Mo; Si to 4 Mo; O to 3 Mo"}, "after": {"eV_against_the_top_on_the_structures_mesh": -0.25, "parting_Si2–O3_Å": 2.88, "bonded": "O to 2 Mo; Si to 3 Mo; O to 3 Mo"}}, "at_the_top": {"bonds_to_the_slab_Å": {"O1–Mo(s)": [2.1, 2.14], "Si2–Mo(s)": [2.67, 2.77, 2.93, 3.08], "O3–Mo(s)": [2.08, 2.14, 2.17]}, "own_bonds_Å": {"O1–Si2": 1.74, "Si2–O3": 2.14}, "bader_charge_e": -1.59, "bader_charges_e": {"O1": -1.36, "Si2": 0.95, "O3": -1.18}, "work_function_eV": {"clean": 4.84, "with_it": 4.88}, "d_band_centre_of_the_bonded_atoms_when_clean_eV": -0.21, "largest_move_of_a_slab_atom_Å": 0.17, "wavenumbers_cm-1": "170i 154 202 214 295 375 408 452 601", "structure_Å": "O1 0.00 0.00 1.67; Si2 1.64 0.30 2.15; O3 1.22 2.24 1.34; Mo(s) 0.62 -1.18 0.04; Mo(s) -0.41 1.46 0.15; Mo(s) 3.25 -1.06 0.11; Mo(s) 2.55 1.48 -0.08; Mo(s) 1.43 3.98 0.10"}}, "run_times": ["a search for a fragment's poses with the learned potential PET-MAD (67 atoms): 205 s on 16 vCPUs (AMD EPYC).", "a search for a step's saddles with the learned potential PET-MAD (67 atoms): 282 s on 16 vCPUs (Intel Xeon).", "rev-vdW-DF2 search for a saddle and its ends in our DFT code, with the learned potential PET-MAD choosing the steps (67 atoms): 1,085 s on 16 vCPUs (Intel Xeon).", "rev-vdW-DF2 relaxation of a slab in our DFT code (64 atoms): 29 s on 16 vCPUs (AMD EPYC).", "rev-vdW-DF2 single point on a slab in our DFT code, with a search for lower electronic states, 3 runs (64 to 67 atoms): 19 to 832 s each on 16 vCPUs (AMD EPYC, Intel Xeon).", "r²SCAN+rVV10 single point on a slab in our DFT code, with a search for lower electronic states, 2 runs (64 to 67 atoms): 123 to 407 s each on 16 vCPUs (AMD EPYC, Intel Xeon).", "optB88-vdW single point on a slab in our DFT code, with a search for lower electronic states, 2 runs (64 to 67 atoms): 37 to 62 s each on 16 vCPUs (AMD EPYC).", "RPBE single point on a slab in our DFT code, with a search for lower electronic states, 2 runs (64 to 67 atoms): 32 to 55 s each on 16 vCPUs (AMD EPYC).", "searches for saddles and their ends with a learned potential, and not DFT (67 atoms): 12 s on one shared H100.", "rev-vdW-DF2 force constants of an adsorbate by finite differences in our DFT code (67 atoms): 694 s on 16 vCPUs (Intel Xeon)."]}